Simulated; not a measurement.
{"material": "amorphous Nb₆₇Ta₁₄Ga₁₀Ti₉ oxide", "family": "optical oxide films and glasses", "design": {"base": "Nb", "second": "Ti", "second_percent": 9, "third": "Ga", "third_percent": 10, "fourth": "Ta", "fourth_percent": 14}, "nominal_atomic_percent": {"Ga": 2.98, "Nb": 19.97, "O": 70.19, "Ta": 4.17, "Ti": 2.68}, "method": "One cell of this glass, which learned potentials quenched from the melt and DFT then relaxed. One cell's values scatter about the glass's. Springs kept the hot anions from pairing. So fast a quench leaves more disorder than a real glass has, and the composition may really crystallise or unmix. VASP then calculated the cells in r²SCAN+rVV10 at one k-point, without spin. A cell counts as relaxed if no force is over 0.15 eV/Å. A learned potential proposes how the ions follow a strain or a field, and directions in which it slides are pinned. That can leave one cell's modulus a fifth too high. The moduli are Voigt's averages, an upper bound. Neighbours are counted within 1.32 times the cation's usual distance to its three nearest anions, and their means are over the cations. The mean bond length averages each kind of bond's median. The formation energy is from the elements' crystals and molecules, whose runs had their own cutoff and k-meshes, with no correction. The electrons' responses are plain r²SCAN's. The spectrum is of independent electrons on a finer mesh, with the empty bands raised by HSE06's shift. Tauc's line is fitted where α is 30,000 to 200,000 per cm, and no gap is given where it ends well below the cells' lowest transitions. The index is at 633 nm, from ε∞ in a finite field, with that spectrum's dispersion.", "check_against_measurements": {"summary": "Against measurements on dense films and bulk glasses of oxides and oxynitrides, this method's mean error, and its root-mean-square error in a change, were: density 1% low and 5% (45 cases); Young's modulus 18% low and 21% (29 cases); index 1% high and 3% (34 cases); dielectric constant κ 3% low and 37% (76 cases); Tauc gap 13% low and 23% (31 cases, and 1 with no value). Over amorphous materials of all sorts, they were 1% high and 2% for 50 bond lengths, and 1% high and 13% for 53 coordination numbers. No formation energy or thermal conductivity was compared.", "properties": {"density": {"bar": "met", "least_change_taken_as_resolved": "12%"}, "Young's modulus": {"bar": "missed, with an error in a change of 21% (23% among films), against a bar of 11% and 64% for predicting no change", "least_change_taken_as_resolved": "26%"}, "refractive index": {"bar": "missed, with an error in a change of 4.1% among films, against a bar of 3.5% and 19% for predicting no change", "least_change_taken_as_resolved": "7%"}, "dielectric constant κ": {"bar": "missed, with an error in a change of 37% (45% among films), against a bar of 15% and 90% for predicting no change", "least_change_taken_as_resolved": "57%"}, "Tauc gap": {"bar": "missed, with an error in a change of 23%, against a bar of 9% and 39% for predicting no change", "least_change_taken_as_resolved": "26%"}, "mean bond length": {"bar": "missed, with an error in a change of 2.7% among films, against a bar of 2% and 22% for predicting no change", "least_change_taken_as_resolved": "4%"}, "mean coordination number": {"bar": "missed, with an error in a change of 13% (15% among films), against a bar of 10% and 69% for predicting no change", "least_change_taken_as_resolved": "17%"}}}, "atoms_in_the_cell": {"Ga": 3, "Nb": 19, "O": 68, "Ta": 4, "Ti": 3}, "density_g_per_cm3": 4.333, "youngs_modulus_gpa": 69.87, "mean_coordination": 5.483, "mean_bond_length_angstrom": 1.952, "formation_energy_ev_per_atom": -2.824, "static_dielectric_constant": 16.97, "refractive_index": 2.04, "tauc_gap_ev": 4.227, "bulk_modulus_gpa": 49.046, "shear_modulus_gpa": 27.67, "electronic_dielectric_constant": 3.967, "hse06_gap_between_levels_at_gamma_ev": 4.298, "failures": [], "structure_from_the_learned_potential": {"cubic_cell_side_angstrom": 11.505, "positions_angstrom": {"Ga": [[4.706, 5.053, 7.294], [8.761, 5.156, 5.587], [6.081, 7.242, 8.68]], "Nb": [[0.913, 7.012, 10.883], [9.663, 0.413, 11.411], [3.378, 9.331, 0.803], [0.565, 1.01, 4.971], [9.081, 1.485, 4.521], [9.827, 6.448, 8.68], [2.446, 11.183, 7.236], [10.963, 9.823, 9.061], [1.824, 3.158, 2.952], [5.92, 0.208, 0.347], [9.927, 8.535, 1.085], [4.587, 3.238, 1.66], [10.512, 5.534, 2.595], [7.222, 9.9, 3.213], [5.045, 10.627, 8.824], [3.395, 10.024, 4.516], [0.725, 10.951, 2.166], [8.333, 0.32, 8.167], [5.952, 7.392, 5.051]], "O": [[6.356, 10.314, 1.569], [7.584, 1.086, 0.719], [5.794, 0.483, 9.93], [9.285, 4.602, 1.545], [1.048, 9.901, 8.32], [9.582, 2.314, 11.478], [10.632, 2.287, 5.309], [5.751, 6.198, 10.308], [0.79, 4.714, 2.786], [0.213, 6.412, 9.24], [4.465, 5.163, 1.361], [2.367, 5.762, 11.077], [9.953, 7.264, 2.673], [4.756, 1.262, 1.22], [10.018, 5.111, 4.285], [4.503, 7.824, 1.136], [5.211, 6.079, 3.997], [2.152, 10.968, 1.013], [9.644, 5.47, 7.172], [9.943, 10.97, 7.802], [5.374, 6.779, 7.048], [8.121, 3.413, 5.47], [4.328, 8.506, 5.108], [10.348, 0.144, 4.245], [11.405, 6.53, 0.791], [10.718, 0.325, 1.461], [7.952, 0.864, 6.104], [6.42, 3.21, 2.008], [4.571, 10.886, 6.918], [7.461, 0.146, 3.925], [7.584, 6.537, 5.415], [5.442, 8.859, 9.107], [8.037, 2.171, 8.239], [3.092, 1.695, 7.413], [2.566, 3.064, 1.291], [8.886, 2.338, 2.888], [1.741, 2.701, 4.982], [2.336, 9.689, 6.142], [8.773, 7.398, 0.15], [6.916, 6.196, 1.254], [5.041, 10.938, 4.263], [7.424, 4.066, 11.232], [3.213, 10.93, 8.994], [9.157, 10.064, 0.38], [2.868, 0.474, 5.224], [5.522, 1.8, 5.905], [0.747, 0.503, 6.739], [6.268, 4.13, 7.477], [3.801, 3.038, 3.459], [6.333, 8.105, 3.205], [3.81, 5.091, 8.869], [3.762, 4.166, 6.069], [1.219, 10.754, 3.989], [11.006, 11.419, 10.231], [0.896, 1.545, 2.903], [9.992, 8.302, 8.3], [7.806, 6.842, 9.115], [8.356, 11.453, 9.954], [4.553, 10.277, 11.242], [6.805, 10.816, 7.657], [8.847, 9.405, 2.706], [9.419, 5.364, 10.179], [6.892, 9.474, 5.259], [0.11, 9.24, 1.81], [3.139, 9.379, 2.764], [4.524, 3.393, 11.089], [11.125, 8.645, 10.704], [2.23, 8.435, 11.178]], "Ta": [[4.117, 5.128, 10.684], [8.21, 3.01, 1.139], [7.723, 5.924, 10.973], [3.61, 2.338, 5.784]], "Ti": [[6.306, 11.208, 5.683], [7.027, 2.728, 6.76], [5.484, 6.663, 2.145]]}}, "structure_relaxed_by_dft": {"cubic_cell_side_angstrom": 11.462, "positions_angstrom": {"Ga": [[4.61, 5.051, 7.264], [8.728, 5.124, 5.57], [6.05, 7.174, 8.663]], "Nb": [[0.896, 7.006, 10.828], [9.703, 0.413, 11.404], [3.384, 9.338, 0.666], [0.553, 0.947, 4.949], [9.036, 1.491, 4.547], [9.808, 6.432, 8.643], [2.416, 11.132, 7.231], [10.892, 9.792, 9.007], [1.825, 3.12, 2.96], [5.992, 0.215, 0.298], [9.913, 8.493, 1.144], [4.589, 3.196, 1.653], [10.507, 5.546, 2.595], [7.183, 9.857, 3.199], [5.013, 10.585, 8.824], [3.304, 9.981, 4.454], [0.902, 10.861, 2.104], [8.261, 0.328, 8.177], [5.916, 7.374, 5.055]], "O": [[6.35, 10.264, 1.539], [7.624, 1.106, 0.717], [5.83, 0.535, 9.84], [9.223, 4.665, 1.55], [1.026, 9.826, 8.272], [9.668, 2.33, 0.061], [10.596, 2.29, 5.278], [5.731, 6.186, 10.31], [0.796, 4.679, 2.761], [0.257, 6.415, 9.173], [4.417, 5.127, 1.385], [2.337, 5.761, 11.09], [9.97, 7.286, 2.762], [4.799, 1.231, 1.176], [9.981, 5.062, 4.262], [4.421, 7.814, 1.165], [5.21, 6.037, 3.981], [2.201, 10.981, 0.787], [9.604, 5.4, 7.17], [9.877, 10.965, 7.766], [5.301, 6.785, 7.013], [8.073, 3.38, 5.452], [4.22, 8.422, 4.928], [10.274, 0.116, 4.287], [11.329, 6.553, 0.808], [10.831, 0.279, 1.453], [7.899, 0.853, 6.113], [6.415, 3.194, 1.992], [4.53, 10.857, 6.917], [7.383, 0.134, 3.944], [7.537, 6.504, 5.416], [5.432, 8.813, 9.024], [7.959, 2.186, 8.239], [3.056, 1.677, 7.385], [2.561, 2.988, 1.301], [8.872, 2.328, 2.892], [1.701, 2.7, 4.979], [2.337, 9.637, 6.13], [8.69, 7.424, 0.223], [6.863, 6.128, 1.271], [4.96, 10.894, 4.259], [7.433, 4.028, 11.154], [3.167, 10.883, 8.993], [9.186, 10.065, 0.446], [2.786, 0.482, 5.181], [5.478, 1.782, 5.892], [0.708, 0.474, 6.73], [6.198, 4.151, 7.431], [3.797, 2.986, 3.464], [6.329, 8.06, 3.185], [3.769, 5.117, 8.869], [3.685, 4.164, 6.027], [1.172, 10.628, 4.001], [10.999, 11.393, 10.166], [0.974, 1.451, 2.918], [9.903, 8.277, 8.24], [7.786, 6.762, 9.085], [8.369, 11.38, 9.96], [4.655, 10.218, 11.089], [6.764, 10.755, 7.645], [8.834, 9.394, 2.731], [9.464, 5.423, 10.214], [6.783, 9.404, 5.261], [0.207, 9.189, 1.717], [2.988, 9.522, 2.619], [4.513, 3.382, 11.061], [11.051, 8.607, 10.639], [2.255, 8.42, 10.997]], "Ta": [[4.091, 5.129, 10.692], [8.238, 3.025, 1.147], [7.721, 5.896, 10.96], [3.561, 2.33, 5.746]], "Ti": [[6.229, 11.17, 5.683], [6.963, 2.729, 6.754], [5.444, 6.644, 2.156]]}}, "run_times": ["melt and quench on the learned potential PET-MAD-S 1.6 (with VASP's single points, to correct its pressure), 6 runs (97 to 104 atoms): 7,212 to 10,035 s each on 4 vCPUs (AMD EPYC).", "r²SCAN+rVV10 relaxation in VASP, 6 runs (97 to 104 atoms): 1,826 to 6,166 s each on 16 vCPUs (AMD EPYC).", "r²SCAN response to a field in VASP, 4 runs (97 to 101 atoms): 1,772 to 3,646 s each on 16 vCPUs (AMD EPYC, Intel Xeon).", "r²SCAN response to a field in VASP (again, by damped steps, as the Born charges had missed their sum rule), 3 runs (97 atoms): 3,433 to 6,212 s each on 16 vCPUs (AMD EPYC, Intel Xeon).", "r²SCAN+rVV10 force constants in VASP, 4 runs (97 to 101 atoms): 1,292 to 2,067 s each on 16 vCPUs (AMD EPYC, Intel Xeon).", "r²SCAN+rVV10 elastic constants in VASP, 5 runs (97 to 104 atoms): 2,087 to 3,314 s each on 16 vCPUs (AMD EPYC, Intel Xeon).", "HSE06 levels in VASP, 4 runs (97 to 101 atoms): 262 to 515 s each on 16 vCPUs (AMD EPYC, Intel Xeon).", "r²SCAN optical spectrum in VASP, 4 runs (97 to 101 atoms): 1,072 to 1,886 s each on 16 vCPUs (AMD EPYC).", "r²SCAN+rVV10 elastic constants in VASP, with no result: 2,626 s on 16 vCPUs (AMD EPYC)."]}